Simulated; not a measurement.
{"formula": "RbCdCl3", "space_group": "Pnma", "property": "point defect", "of": {"defect": "Rb vacancy"}, "method": {"name": "HSE06 supercell at one k-point, with the atoms held where r²SCAN+rVV10 left them after a search in PBEsol, and corrected for its size", "program": "VASP 6.6.1, with our DFT code for the band gap and the permittivities, and pydefect 0.10.1 for the correction", "known_error": "This sort of defect wasn't checked systematically, but donors' levels deeper than 0.1 eV were 0.3 eV from measured ones on average, and anion vacancies' 0.5 eV; it binds localised holes less deeply than our study in r²SCAN, by up to 2 eV in the widest gaps."}, "notes": ["Charges from +3 to −1 were calculated, in a supercell of 60 atoms whose images lie 9.7 Å apart. There, at one mean-value k-point, away from Γ, VASP relaxed 15 defect structures with PBEsol, and then, with r²SCAN+rVV10, the best at each charge that the defect held. A relaxation stops, often at its first step in the second functional, once it is predicted to gain under 4 meV more in the first or 8 meV in the second, and that gain is counted. One that runs out of steps may have up to 50 meV left. The size correction (after Kumagai and Oba) uses a static permittivity of 5.5 to 7.6 by axis.", "Only the nearest neighbours are listed, so longer bonds may be left out.", "The remaining notes are on the crystal's structure and ground state.", "The gap of a halide in r²SCAN+rVV10 is typically 25 to 35% too narrow, by our tests."], "caution": "Some of these results are doubtful; see the notes after them.", "structure": {"cell": {"a": 8.882, "b": 4.017, "c": 14.893}, "sites": [["Rb", "4c", 0.0745, 0.25, 0.1736], ["Cd", "4c", 0.334, 0.25, 0.9434], ["Cl", "4c", 0.2125, 0.25, 0.7909], ["Cl", "4c", 0.331, 0.25, 0.5043], ["Cl", "4c", 0.4737, 0.25, 0.1012]], "relaxed_in": "r²SCAN+rVV10", "starting_structure": "a measured one from the Crystallography Open Database"}, "values": {"host_band_gap_eV": 5.12, "stable_charges": [1, -1], "further_charges_may_be_stable": true, "transition_levels": [{"charges": "+1/-1", "above_valence_band_eV": 0.98, "below_conduction_band_eV": 4.13}]}, "ground_state": {"method": "r²SCAN+rVV10", "program": "our DFT code", "energy_above_hull_meV_per_atom": 0, "magnetic_order": "none"}, "notes_on_the_results": {"notes": ["VASP then ran HSE06 on three of the defect's structures and on the perfect cell, with the atoms held. Those are the states that were stable in r²SCAN or might become so, and the hybrid hasn't tested any other charge. The valence-band top is the perfect cell's highest level, moved by r²SCAN's step from its k-point to the true top, and the gap of 5.1 eV is HSE06's by our DFT code.", "As the Fermi level rises through the gap, the defect's charge goes from +1 to −1. (+1/−1) lies 0.98 eV above the valence-band top and 4.13 eV below the conduction-band bottom. It takes more than one electron at once (negative U), and there the charge 0 lies 0.21 eV higher.", "Counting from the valence-band top, the study from r²SCAN+rVV10's energies, in the same gap, has (0/−1) at 1.61 eV. That study's energy at a charge of 0 isn't plain r²SCAN's, whose self-interaction tends to spread a carrier. The trapped hole's energy is taken from its orbital, as calculated in the same structure without that carrier.", "At a charge of −1, its 9 nearest Cl (at first 3.26 to 3.71 Å away) move about 0.05 Å outwards. At a charge of +1, one Cl atom nearby moves 1.9 Å towards the site, and then has 1 Cl at 2.00 Å.", "With self-interaction taken out, the study in r²SCAN traps a hole 1.61 eV from the valence-band top, at a charge of 0. Methods can differ by half an eV or more on such a carrier, even on one structure.", "No starting structure put a second hole into the first one's distortion, so a state with two may lie lower than any here, which would deepen its level or add one.", "The study in r²SCAN has these doubts, which the hybrid hasn't tested. With the Fermi level at the valence-band top, Cd on Rb's site and a distant vacancy of Cd together cost 1.0 eV less, so there this vacancy may turn into such a pair.", "HSE06 often makes so wide a gap too narrow, by a few tenths of an eV or, in the widest, by over 2 eV, so levels may lie further from one edge or both than is given, and one just inside the true gap may be missed.", "The remaining notes are on the crystal's structure and ground state.", "Learned potentials relaxed some other structures of this formula and put them higher, and DFT didn't calculate them, so one may still be lower."]}, "run_times": {"this_property": ["Our DFT code, r²SCAN single point, 2 runs (20 atoms): 18 s (20 k-points) and 30 s (84 k-points) on 4 vCPUs (AMD EPYC).", "Our DFT code, r²SCAN single point with band energies, 2 runs (20 atoms, 20 k-points): 10 s (bands at 22 k-points) and 18 s (bands at 61 k-points) on 16 vCPUs (AMD EPYC).", "Our DFT code, HSE06 single point with band energies (20 atoms, 18 k-points, bands at 2 k-points): 2.5 min on 16 vCPUs (AMD EPYC).", "Our DFT code, r²SCAN single point with band energies (20 atoms, 32 k-points, bands at 4 k-points): 23 s on 4 vCPUs (AMD EPYC).", "Our DFT code, r²SCAN DFPT Γ-point phonons, permittivity and Born charges with their ground state (20 atoms, 20 k-points, further k-points of its own for the field's response): 61 s on 16 vCPUs (AMD EPYC).", "pydefect, finite-size charge corrections, 25 runs: 2 to 3 s each on 4 vCPUs, summing to 58 s.", "Its runs, timed or not, include those on the perfect crystal, and the semilocal search for the defect's structures."]}}